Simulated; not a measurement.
{"formula": "Tl2Ba4Cu2HgO10", "space_group": "I4/mmm", "property": "altermagnetism and spin splitting", "method": {"name": "r²SCAN+U (U = 3 eV on Cu)", "program": "dft", "known_error": "Its classing of a given order agreed with a second analysis for all 137 antiferromagnets in our tests, so it is as sure as the calculated order and structure."}, "notes": ["In the calculated order, spins are opposed in all of the Cu–Cu pairs at 3.89 Å and in none at 5.50 Å. The real crystal's pattern can be another.", "The values leave out spin–orbit coupling.", "The remaining notes are on the crystal's structure and ground state.", "In our tests on ten oxides and oxychlorides of divalent Cu, the gap in r²SCAN with a U missed measured ones by 0.4 eV on average, and was from 1.0 too narrow to 0.4 too wide.", "r²SCAN+U can choose the wrong magnetic order, or give one to a crystal that really has none.", "Where Cu is beyond divalent, the gap and the moments can be false: r²SCAN with a U gave both to LaCuO₃, whose films are paramagnetic metals (Wang et al., arXiv:2504.07369, 2025)."], "structure": {"cell": {"a": 3.888, "c": 42.727}, "sites": [["Tl", "4e", 0, 0, 0.2237], ["Ba", "4e", 0, 0, 0.3433], ["Ba", "4e", 0, 0, 0.4315], ["Cu", "4e", 0, 0, 0.1126], ["Hg", "2a", 0, 0, 0], ["O", "4e", 0, 0, 0.0462], ["O", "4e", 0, 0, 0.1773], ["O", "4e", 0, 0, 0.2712], ["O", "8g", 0, 0.5, 0.1125]], "relaxed_in": "r²SCAN+U (U = 3 eV on Cu)", "starting_structure": "a calculated one from the Materials Project"}, "values": {"is_altermagnet": false, "largest_spin_moment_within_a_sphere_μB": 0.56}, "ground_state": {"method": "r²SCAN+U", "program": "dft", "energy_above_hull_meV_per_atom": 1, "magnetic_order": "antiferromagnetic"}, "notes_on_the_results": {"notes": ["It isn't an altermagnet, since a translation takes one spin's atoms to the other's, which makes the two spins' bands the same at every k-point. None of the orders that were searched is one."]}}